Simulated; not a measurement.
{"formula": "AlAsS3", "space_group": "C2/m", "property": "band gap under pressure", "method": {"name": "r²SCAN+rVV10, from cells of slightly less and more volume with the shape and atoms relaxed, at 0 K", "program": "dft", "known_error": "In our tests of r²SCAN on nine mostly stiff crystals without moments, the gap's dE/d ln V was on average 1.0 eV from the measured one and its dE/dP 7 meV per GPa, though a soft crystal's error per GPa can be many times that."}, "notes": ["Its molecules, chains or layers are only weakly bound to one another, so the modulus, and any slope per GPa, is rough.", "The remaining notes are on the crystal's structure and ground state.", "The gap in r²SCAN+rVV10 is typically 20 to 30% too narrow, by our tests."], "caution": "Some of these results are doubtful; see the notes after them.", "values": {"gap_slope_with_pressure_meV_per_GPa": null, "gap_slope_with_log_volume_eV": null, "least_direct_gap_slope_with_log_volume_eV": null, "hydrostatic_bulk_modulus_GPa": 20.2}, "structure": {"cell": {"a": 13.34, "b": 3.404, "c": 11.91, "beta": 126.68}, "sites": [["Al", "4i", 0.2398, 0, 0.3827], ["As", "4i", 0.2907, 0, 0.8881], ["S", "4i", 0.1245, 0, 0.4722], ["S", "4i", 0.3471, 0, 0.2534], ["S", "4i", 0.397, 0, 0.7976]], "relaxed_in": "r²SCAN+rVV10", "starting_structure": "a calculated one from the Alexandria database"}, "ground_state": {"method": "r²SCAN+rVV10", "program": "dft", "energy_above_hull_meV_per_atom": 50, "band_gap_eV": 1.41, "magnetic_order": "none"}, "notes_on_the_results": {"notes": ["With 2% less and more volume (steps of 0.02 in ln V), and the shape and atoms relaxed, the pressure changes by +0.45 and −0.36 GPa, which is a bulk modulus of 20.2 GPa. Each 1% of volume changes a by 0.64%, b by 0.06% and c by 0.35%, and the angles too.", "The r²SCAN+rVV10 gap changes by −52 meV when squeezed and by +2 meV when stretched. Those make no single slope. The squeezed side alone gives a dE/d ln V of 2.60 eV and the stretched side 0.09, and neither counts as a result.", "The least direct gap changes by −54 meV when squeezed and by +12 meV when stretched. Those make no single slope. The squeezed side alone gives a dE/d ln V of 2.68 eV and the stretched side 0.60, and neither counts as a result.", "In this method a strain lowers the structure's energy, so it is mechanically unstable, and these results are for it with its symmetry kept.", "The remaining notes are on the crystal's structure and ground state.", "The crystal's relaxation moved far from the starting structure."]}, "run_times": {"this_property": ["r²SCAN+rVV10 relaxation in a fixed cell, 7 runs (10 atoms, 225 k-points): from 8 s (1 step) to 23 s (6 steps) on 16 vCPUs (AMD EPYC), summing to 1.8 min.", "r²SCAN+rVV10 single point with band energies, 3 runs (10 atoms, 48 k-points): from 6 s (bands at 65 k-points) to 8 s (bands at 66 k-points) on 16 vCPUs, summing to 20 s.", "Together these used 35 vCPU-minutes."]}}